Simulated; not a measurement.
{"formula": "RuAl5", "space_group": "P-62m", "property": "Bader charges", "method": {"name": "r²SCAN, with Bader's analysis of the density", "program": "our DFT code", "known_error": "In our tests on over 100 crystals, our DFT code's and VASP's mean charges of an element differed by 0.01 e in the median, and by about 0.3 e at most, in perchlorates, where our DFT code's match a calculation with all the electrons."}, "notes": ["Sites are numbered by element in the order of the structure's list, and are given only where an element's atoms differ by 0.05 e or more.", "A Bader charge is not an oxidation state: in a salt it's usually smaller, and in an alloy it also counts how the atoms share the space.", "Our own script averages the atoms' charges, and gives any maximum of the density on a bond between two like atoms of a non-metal or metalloid to those atoms.", "Electrons between the atoms, as in an electride, count as an atom's unless the density has a maximum there."], "caution": "The crystal's structure or ground state is in some doubt; see the notes after the results.", "values": {"mean_charges_e": {"Ru": -3.84, "Al": 0.77}, "charges_of_unlike_sites_e": {"Al1": 1.17, "Al2": 0.5}, "mean_basin_volumes_Å3": {"Ru": 30.8, "Al": 11.4}}, "structure": {"cell": {"a": 4.748, "c": 4.493}, "sites": [["Ru", "1a", 0, 0, 0], ["Al", "2c", "1/3", "2/3", 0], ["Al", "3g", 0.3186, 0, 0.5]], "relaxed_in": "r²SCAN", "starting_structure": "a calculated one from the Alexandria database"}, "ground_state": {"method": "r²SCAN", "program": "our DFT code", "energy_above_hull_meV_per_atom": 69, "magnetic_order": "none"}, "notes_on_the_results": {"notes": ["The remaining notes are on the crystal's structure and ground state.", "Another structure of this formula, one from Alexandria in space group I4/mcm, lies 11 meV per atom below the crystal."]}, "run_times": {"this_property": ["Our DFT code, r²SCAN single point with Bader charges (6 atoms, 11×11×11 k-mesh): 30 s on 4 vCPUs (Intel Xeon)."]}}